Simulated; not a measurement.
{"material": "α-In₂Se₃ (fourfold side up) on α-In₂Se₃ (fourfold side down), antiparallel, under a vertical pressure of 1 GPa", "series": ["α-In₂Se₃ (fourfold side up) on α-In₂Se₃ (fourfold side down), antiparallel: the vertical pressure changes"], "method": "Plane-wave PAW DFT in VASP, with static nuclei and a dipole correction, for a free-standing stack. It's relaxed in r²SCAN+rVV10 at 380 eV and 9×9 k-points, and again in each of rev-vdW-DF2, optB86b-vdW and LDA, on that method's own lattice. The lattice is the lone layer's. HSE06-D3(BJ) gives single points on the r²SCAN+rVV10 structures, at 350 eV and 6×6 k-points. Levels are generalised Kohn–Sham ones, on the mesh and the lines of symmetry, or for HSE06 on its mesh and at the main method's edges and valleys. Spin–orbit coupling is left out unless it's named, and starts with spin were tried in r²SCAN+rVV10. Each layer's type of structure is assumed, and it may never have been made in that form. The whole upper layer is shifted along the cell's long diagonal, and at each shift only its mean place in the plane is held. Each stacking keeps its symmetry, which in the hollows is threefold. Barriers and stresses are read from a Fourier series through those energies and slopes. The pressure is a constant force on the outermost atoms, whose work the energies include. Real bilayers switch by moving their walls, so the barrier gives no coercive field. The FFT grids are set by hand, so that compared runs share them, and VASP warns wherever one is under its accurate size.", "definitions": "In the eclipsed stacking the facing anions lie over each other, and the hollow ones are a third and two thirds of the cell's long diagonal from it. A stacking's letters are its planes' sites from the bottom, with capitals for the anions and a space between layers. Two layers are parallel if the sites run the same way from the first plane of each to its second. The binding energy is against the layers alone on the same lattice, per area of one interface, and a spacing is between the facing planes of atoms. The potential's step is the electrostatic potential in the vacuum above less that below, and so is positive where the dipole points up. An electron's vacuum level is that much higher below than above. The polarisation is the dipole per area, which is ε₀ times the step. The moved electrons are those that cross the middle of a gap as the layers are put together.", "known_errors": ["Against measurements, r²SCAN+rVV10's mean absolute error, as a share of their mean, is 16% for the steps of BN's and four dichalcogenides' parallel stacks of 2 to 6 layers (chiefly Wang et al., arXiv:2108.07659, and Cao et al., arXiv:2407.20303; 14 values, mostly too low; 18% in changes between like cases, with 13 of 16 the right way; mark met); 2.8% for a BN bilayer's steps up to 1.7 GPa (arXiv:2609.30491; 5 values, mostly too high; 13% in changes between like cases, with 10 of 10 the right way; mark met); 6% for the splittings at K between the layers of WSe₂ (2 values; 36% in changes between like cases, with 1 of 1 the right way; mark met); 7% for bilayers' shear modes (10 values, mostly too low; 29% in changes between like cases, with 4 of 4 the right way; mark met); 6% for their breathing modes (7 values, mostly too low; 48% in changes between like cases, with 5 of 5 the right way; mark met); 51% for a shear wall's width in WS₂ (Weston et al., arXiv:1911.12664, who don't define it; 1 value, too high; mark missed); 0.3% for hexagonal layers' lattice constants, against their bulk crystals' (11 values, mostly too high; 2.2% in changes between like cases, with 53 of 53 the right way; mark met); 1.6% for the distances between layers' middles, against their bulk crystals' (13 values, mostly too high; 3.4% in changes between like cases, with 67 of 67 the right way; mark met). The marks are our own, and were set beforehand.", "Barriers and binding energies weren't checked against measurements. In an early sample of these bilayers, the bridge's energy differs from the RPA's by 6% (40 cases, and 30% at worst) in r²SCAN+rVV10, and by 77% (40 cases, mostly above, and 124% at worst) in HSE06-D3(BJ). Neither the RPA nor HSE06-D3(BJ) has its own spacings, on which that energy depends steeply.", "The LDA has no long-range dispersion. Its binding energies in an early sample of bilayers differ from r²SCAN+rVV10's by 34% (144 cases, mostly below, and 50% at worst).", "In an early sample, Quantum ESPRESSO differs from VASP by 7% (47 cases, mostly below, and at worst −9.9 against +1.9 mV) in the step, and 11% (56 cases, mostly below, and 18% at worst) in the bridge's energy. Each such percentage is the sum of the differences' sizes over the sum of the values'. A later case can differ by more than the sample's worst.", "A Janus layer's own step differs between the codes through Quantum ESPRESSO's potentials, which were made for PBE. In one MoSSe layer its step is 11% under VASP's with PseudoDojo's and 5% over with SG15's, while harder potentials move VASP's by under 2%.", "Band edges and gaps weren't checked against measurements. These methods' gaps, HSE06's included, are usually under a free layer's quasiparticle gap.", "Sliding needn't be the easiest way out of a hollow, since a layer of this type can also change into its β form. "], "doubts": ["Some of these results are doubtful; see the notes after them."], "layers_from_the_bottom": [{"layer": "α-In₂Se₃ (fourfold side down)", "structure": "of α-In₂Se₃'s type", "r²SCAN+rVV10": {"own_lattice_constant_A": 4.028, "strain_percent": 0.0, "size_of_its_own_step_V": 1.364}}, {"layer": "α-In₂Se₃ (fourfold side up)", "structure": "of α-In₂Se₃'s type", "r²SCAN+rVV10": {"own_lattice_constant_A": 4.028, "strain_percent": 0.0, "size_of_its_own_step_V": 1.364}}], "symmetry": "The two hollow stackings are each other's mirror images, with the same energy and opposite dipoles. So only the first is listed, and the bridge and the eclipsed stacking have no vertical dipole.", "lattice_constant_A": {"r²SCAN+rVV10": 4.028, "rev-vdW-DF2": 4.057, "optB86b-vdW": 4.047, "LDA": 3.982}, "stackings": {"first hollow": {"sites": "AbBcA BaCcB", "spacing_A": {"r²SCAN+rVV10": 2.898, "rev-vdW-DF2": 2.767, "optB86b-vdW": 2.768, "LDA": 2.654}, "potential's_step_mV": {"r²SCAN+rVV10": 26.6, "rev-vdW-DF2": 41.7, "optB86b-vdW": 40.3, "LDA": 51.2, "HSE06-D3(BJ)": 21.2}, "upward_force_left_on_the_upper_layer_eV_per_A_per_cell": {"HSE06-D3(BJ)": -0.129}, "electrons_moved_up_1e12_per_cm2": {"r²SCAN+rVV10": [-1.03]}, "rise_of_the_mean_potential_at_the_atoms_between_the_layers_mV": {"r²SCAN+rVV10": 26.0, "rev-vdW-DF2": 42.2, "rev-vdW-DF2 with spin–orbit coupling": 42.7, "optB86b-vdW": 40.6, "LDA": 51.9, "HSE06": 19.7}, "shear_mode_of_rigid_layers_per_cm": {"r²SCAN+rVV10": 15.2, "rev-vdW-DF2": 15.6, "optB86b-vdW": 15.7, "LDA": 16.6}, "breathing_mode_of_rigid_layers_per_cm": {"r²SCAN+rVV10": 26.7, "rev-vdW-DF2": 27.0, "optB86b-vdW": 27.1, "LDA": 28.9}, "gap_eV": {"r²SCAN+rVV10": 0.964, "rev-vdW-DF2": 0.404, "optB86b-vdW": 0.453, "LDA": 0.39, "HSE06": 1.321}, "valence_and_conduction_edges_against_the_vacuum_above_eV": {"r²SCAN+rVV10": [-5.225, -4.261], "rev-vdW-DF2": [-5.153, -4.749], "optB86b-vdW": [-5.115, -4.661], "LDA": [-5.007, -4.617], "HSE06": [-5.443, -4.122]}, "their_places": {"r²SCAN+rVV10": ["0.38 of the way from Γ to K, with 51% and 49% on the layers from the bottom", "Γ, with 48% and 52% on the layers from the bottom"], "rev-vdW-DF2 with spin–orbit coupling": ["0.42 of the way from Γ to K, with 51% and 49% on the layers from the bottom", "Γ, with 48% and 52% on the layers from the bottom"], "HSE06": ["0.38 of the way from Γ to K, with 51% and 49% on the layers from the bottom", "Γ, with 49% and 51% on the layers from the bottom"]}}, "bridge": {"sites": "midway between the hollows", "energy_over_the_first_hollow_meV_per_cell": {"r²SCAN+rVV10": 33.82, "LDA": 37.48, "HSE06-D3(BJ)": 46.09}, "spacing_A": {"r²SCAN+rVV10": 3.026, "LDA": 2.789}, "upward_force_left_on_the_upper_layer_eV_per_A_per_cell": {"HSE06-D3(BJ)": -0.12}}, "eclipsed": {"sites": "AbBcA AcBbA", "energy_over_the_first_hollow_meV_per_cell": {"r²SCAN+rVV10": 169.49, "optB86b-vdW": 185.67, "LDA": 177.47, "HSE06-D3(BJ)": 231.46}, "spacing_A": {"r²SCAN+rVV10": 3.669, "rev-vdW-DF2": 3.593, "optB86b-vdW": 3.588, "LDA": 3.515}, "upward_force_left_on_the_upper_layer_eV_per_A_per_cell": {"HSE06-D3(BJ)": -0.102}}}, "sliding_between_the_hollows": {"change_in_the_step_from_the_first_to_the_second_mV": {"r²SCAN+rVV10": -53.1, "rev-vdW-DF2": -83.5, "optB86b-vdW": -80.6, "LDA": -102.3, "HSE06-D3(BJ)": -42.4}, "half_the_change_in_polarisation_pC_per_m": {"r²SCAN+rVV10": 0.235, "rev-vdW-DF2": 0.37, "optB86b-vdW": 0.357, "LDA": 0.453, "HSE06-D3(BJ)": 0.188}, "methods_agree_on_that_change's_sign": "yes", "barrier_from_the_lower_hollow_meV_per_cell": {"r²SCAN+rVV10": 33.82, "LDA": 37.48}, "barrier_from_the_lower_hollow_meV_per_A2": {"r²SCAN+rVV10": 2.407, "LDA": 2.73}, "largest_shear_stress_out_of_the_lower_hollow_MPa": {"r²SCAN+rVV10": 520.0, "LDA": 596.0}}, "lone_wall_between_opposite_domains": {"model": "These are worked out from each method's sliding curve and the layer's stiffness, by the continuum Frenkel–Kontorova model of two flat sheets that share the strain, and not from a cell with a wall in it. A shear wall runs along the slip, and a tensile one across it. The width is the slip over its steepest gradient.", "layer's_C11_and_C12_N_per_m": {"r²SCAN+rVV10": [75.8, 30.2], "rev-vdW-DF2": [66.2, 25.6], "LDA": [71.7, 30.3]}, "shear_wall's_energy_eV_per_nm": {"r²SCAN+rVV10": 0.847, "rev-vdW-DF2": 0.816, "LDA": 0.85}, "shear_wall's_width_nm": {"r²SCAN+rVV10": 2.83, "rev-vdW-DF2": 2.61, "LDA": 2.5}, "tensile_wall's_energy_eV_per_nm": {"r²SCAN+rVV10": 1.543, "rev-vdW-DF2": 1.475, "LDA": 1.581}, "tensile_wall's_width_nm": {"r²SCAN+rVV10": 5.16, "rev-vdW-DF2": 4.72, "LDA": 4.65}}, "r²SCAN+rVV10_along_the_long_diagonal": {"shift_from_the_eclipsed_stacking_A": [0.0, 2.325, 2.907, 3.488], "energy_meV_per_cell": [169.49, 0.0, 15.53, 33.82], "spacing_A": [3.669, 2.898, 2.94, 3.026], "potential's_step_mV": [0.0, 26.6, 34.0, 0.0]}, "r²SCAN+rVV10_structure_in_the_first_hollow": {"cell_A": [[3.4881, -2.0138, 0.0], [3.4881, 2.0138, 0.0], [0.0, 0.0, 31.0]], "fractional_positions": {"Se": "0.0000 0.0000 0.2367; 0.3333 0.3333 0.3572; 0.0000 0.0000 0.4532; 0.3333 0.3333 0.5467; 0.6667 0.6667 0.6428; 0.3333 0.3333 0.7633", "In": "0.3333 0.3333 0.2765; 0.6667 0.6667 0.4111; 0.0000 0.0000 0.5889; 0.6667 0.6667 0.7235"}}, "notes_on_the_results": {"doubts": ["A layer's own planes slip into another stacking at these shifts from the eclipsed one, with these energies a cell over the first hollow: in r²SCAN+rVV10 at 1.2 Å (−16 meV); in rev-vdW-DF2 at 1.2 Å (−36 meV); in optB86b-vdW at 1.2 Å (−51 meV); in LDA at 1.1 Å (−47 meV). Holding its mean place shears it, which can set that off. Those points are left out below, and where one lies between the hollows no barrier, stress or wall is given. In the hollows the layers may keep their form only by symmetry.", "In optB86b-vdW a layer's own planes begin to slip between the hollows, and may give way between the sampled shifts, so no barrier, stress or wall is given."]}, "run_times": ["r²SCAN+rVV10 relaxation in VASP, 3 runs (5 atoms): 115 to 255 s each on 8 vCPUs (AMD EPYC, Intel Xeon).", "r²SCAN+rVV10 relaxation in VASP, 11 runs (5 to 10 atoms): 342 to 2,472 s each on 16 vCPUs (AMD EPYC, Intel Xeon).", "r²SCAN+rVV10 single point and bands in VASP (10 atoms): 495 s on 16 vCPUs (Intel Xeon).", "r²SCAN+rVV10 single points in VASP (10 atoms): 813 s on 16 vCPUs (AMD EPYC).", "rev-vdW-DF2 relaxation in VASP, 6 runs (5 to 10 atoms): 88 to 401 s each on 8 vCPUs (AMD EPYC, Intel Xeon).", "rev-vdW-DF2 relaxation in VASP, 3 runs (10 atoms): 590 to 1,485 s each on 16 vCPUs (AMD EPYC, Intel Xeon).", "rev-vdW-DF2 single point and bands in VASP (10 atoms): 177 s on 16 vCPUs (AMD EPYC).", "rev-vdW-DF2 single point and bands with spin–orbit coupling in VASP (10 atoms): 649 s on 32 vCPUs (Intel Xeon).", "rev-vdW-DF2 single points in VASP (10 atoms): 435 s on 8 vCPUs (AMD EPYC).", "optB86b-vdW relaxation in VASP, 6 runs (5 to 10 atoms): 81 to 568 s each on 8 vCPUs (AMD EPYC).", "optB86b-vdW relaxation in VASP, 3 runs (10 atoms): 482 to 1,683 s each on 16 vCPUs (Intel Xeon).", "optB86b-vdW single point and bands in VASP (10 atoms): 111 s on 16 vCPUs (Intel Xeon).", "optB86b-vdW single points in VASP (10 atoms): 529 s on 8 vCPUs (Intel Xeon).", "LDA relaxation in VASP, 6 runs (5 to 10 atoms): 32 to 329 s each on 8 vCPUs (AMD EPYC).", "LDA relaxation in VASP, 4 runs (10 atoms): 579 to 1,903 s each on 16 vCPUs (AMD EPYC).", "LDA single point and bands in VASP (10 atoms): 244 s on 16 vCPUs (AMD EPYC).", "LDA single points in VASP (10 atoms): 535 s on 8 vCPUs (AMD EPYC).", "HSE06-D3(BJ) single point in VASP, 3 runs (10 atoms): 752 to 1,997 s each on 32 vCPUs (AMD EPYC).", "r²SCAN+rVV10 single points with spin in VASP (10 atoms): 918 s on 16 vCPUs (AMD EPYC).", "r²SCAN+rVV10 single points of the layers, together and alone, in VASP (10 atoms): 312 s on 16 vCPUs (Intel Xeon)."]}